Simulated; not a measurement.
{"formula": "In4As3P", "space_group": "Pmm2", "property": "point defect", "of": {"defect": "C on As's site", "site": ["As", "2g", 0, 0.2536, 0.7538]}, "method": {"name": "r²SCAN+rVV10 supercell at one k-point, searched from several starting structures in PBEsol, corrected for its size, and set against HSE06's band edges", "program": "VASP 6.6.1, with our DFT code for the band edges and the permittivity, and pydefect 0.10.1 for the correction", "known_error": "Twenty-four acceptors' levels were 0.26 eV from measured ones on average, and mostly too deep; formation energies were 0.5 eV off for Schottky and Frenkel pairs, nearly all in halides, and a like calculation of neutral oxygen vacancies was 0.8 eV off."}, "notes": ["Charges from +3 to −1 were calculated, in a supercell of 48 atoms whose images lie 10.4 Å apart. There, at one mean-value k-point, away from Γ, VASP relaxed 14 defect structures with PBEsol, and then, with r²SCAN+rVV10, the best at each charge that the defect held. A relaxation stops, often at its first step in the second functional, once it is predicted to gain under 4 meV more in the first or 8 meV in the second, and that gain is counted. One that runs out of steps may have up to 50 meV left. The size correction (after Kumagai and Oba) uses a static permittivity of 13.7 to 14.4 by axis, from our DFT code's perturbation theory with r²SCAN. That functional gives this crystal a direct gap of only 0.36 eV, so the permittivity is a rough one, from a coarse k-mesh that avoids the points of high symmetry. Of two sites it is on the one that is lowest at a charge of −1, by 0.06 eV in PBEsol. Its other charges were started only there, and on another site its levels may differ.", "Only the nearest neighbours are listed, so longer bonds may be left out."], "caution": "Some of these results are doubtful; see the notes after them.", "structure": {"cell": {"a": 4.264, "b": 8.531, "c": 6.032}, "sites": [["In", "1a", 0, 0, 0], ["In", "1b", 0, 0.5, 0.0151], ["In", "2h", 0.5, 0.2559, 0.4998], ["As", "1c", 0.5, 0, 0.2544], ["As", "2g", 0, 0.2536, 0.7538], ["P", "1d", 0.5, 0.5, 0.2532]], "relaxed_in": "r²SCAN+rVV10", "starting_structure": "a calculated one from the Materials Project"}, "values": {"host_band_gap_eV": 0.64, "stable_charges": [0, -1], "transition_levels": [{"charges": "0/-1", "above_valence_band_eV": 0.02, "below_conduction_band_eV": 0.62, "kind": "shallow acceptor"}], "formation_energy_with_fermi_level_at_valence_band_top_eV": {"0": 2.82, "-1": 2.84}, "formation_energy_with_fermi_level_in_mid_gap_eV": 2.52, "growth_for_these_energies": {"favours_the_defect": "most", "chemical_potentials_from_elements_at_0_K_eV": {"C": 0.0, "As": -0.72}, "in_equilibrium_with": ["elemental C", "elemental In", "solid InP from the Materials Project"]}}, "ground_state": {"method": "r²SCAN+rVV10", "program": "our DFT code", "energy_above_hull_meV_per_atom": 2, "magnetic_order": "none"}, "notes_on_the_results": {"notes": ["Aligned by the mean electrostatic potential, HSE06's valence-band top lies 0.16 eV below r²SCAN+rVV10's, and its conduction-band bottom 0.14 eV above r²SCAN+rVV10's, whose gap is 0.33 eV with the supercell's settings. Unless it is said below, a deep level stays put while those edges move, so its depth changes by that edge's shift.", "The level (0/−1) is shallow: no deeper state of its hole was found by a search that began in PBEsol, and a hydrogen-like model with a calculated band mass of 0.26 free-electron masses binds it by roughly 0.018 eV.", "At a charge of −1, it has 4 In at 2.23 Å, where As had 4 In at 2.63 Å.", "These energies put the crystal 2 meV per atom above its competing phases of other formulas, which is within the functional's error, so it is taken as level with them, which narrows the chemical potentials' range or fixes them.", "With the Fermi level at the valence-band top, the formation energy is 5.59 eV at a charge of +3, 4.85 eV at +2 and 4.29 eV at +1. By these runs those charges are never stable, and in a larger cell the defect may not keep them.", "The remaining notes are on the crystal's structure and ground state.", "In r²SCAN+rVV10, a gap as narrow as this crystal's is often half the real one, or less."]}, "run_times": {"this_property": ["Our DFT code, r²SCAN single point, 2 runs (8 atoms): 10 s (54 k-points) and 20 s (180 k-points) on 4 vCPUs (AMD EPYC).", "Our DFT code, r²SCAN single point with band energies (8 atoms, 108 k-points, bands at 135 k-points): 10 s on 16 vCPUs (AMD EPYC).", "Our DFT code, r²SCAN single point with band energies, 3 runs (8 atoms, 108 k-points): from 10 s (bands at 4 k-points) to 14 s (bands at 17 k-points) on 4 vCPUs (AMD EPYC), summing to 35 s.", "Our DFT code, HSE06 single point with band energies (8 atoms, 108 k-points, bands at 3 k-points): 2.3 min on 16 vCPUs (AMD EPYC).", "Our DFT code, r²SCAN DFPT permittivity and Born charges with their ground state (8 atoms, 54 k-points): 87 s on 16 vCPUs (AMD EPYC).", "Our DFT code, r²SCAN DFPT Γ-point phonons with their ground state (8 atoms, 54 k-points): 7.7 min on 16 vCPUs (AMD EPYC).", "pydefect, finite-size charge corrections, 15 runs: 2 to 3 s each on 4 vCPUs (AMD EPYC), summing to 36 s.", "Its runs, timed or not, include those on the perfect crystal, and any on an element, but not those behind its hull of competing phases."]}}